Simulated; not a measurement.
{"material": "amorphous Ti₀.₆Si₀.₄O₂ on AlGaAs₂", "family": "amorphous insulators on silicon, germanium and other cubic channels", "design": {"channel": "AlGaAs2", "host": "Ti", "guest": "Si", "share": 0.4, "nitrogen": 0}, "what": "one periodic stack of amorphous Ti₀.₆Si₀.₄O₂ and AlGaAs₂(001), with two interfaces", "formula": "Al24Ga24Ti27As40O102Si18", "method": "A stack is periodic, with two abrupt interfaces on AlGaAs₂(001), and has no native oxide, interlayer, hydrogen or fixed charge. Both of the channel's faces end in Al and Ga. The insulator has just enough extra anions to take the electrons of the faces' cut bonds. The channel is an unstrained, ordered cell of eight atoms, and not a random alloy. The insulator was melted and quenched between the faces by the learned potential PET-MAD, with every mass set to 25 u, under restraints that keep the channel whole, its back bonds free of anions, the anions apart and the film unpolarised. Then r²SCAN relaxed it for up to about eight steps at one k-point, with the channel's inner planes held, and lined up the two sides by the potentials at their atoms. The insulator's edges are medians over 6 cells of the glass alone, which PET-MAD quenched and r²SCAN relaxed. They are from PBE0 with 1/ε∞ of exact exchange, in one snapshot of PET-MAD's zero-point and 300 K vibrations. The channel's edges are HSE06's at r²SCAN's lattice, with the valence edge raised as spin–orbit coupling raises r²SCAN's. The code is our DFT code, but for the channel's lattice and spin–orbit shift and the glass's ε∞, which are VASP's.", "check_against_measurements": {"summary": "This method failed its check, against internal photoemission from one group on 12 channels and photoemission from seven groups on silicon. Between channels, a change in the insulator's conduction edge over the channel's valence edge was 0.68 eV off (root mean square), where 0.5 was allowed and predicting no change gives 0.70. A change of insulator was 0.69 eV off for electrons, against 0.64, and 0.87 for holes, against 0.92. Without silica, both were about twice as far off as predicting no change. Against internal photoemission, the conduction edges of insulators other than silica lay 0.5 eV too low on silicon, on average, and 0.5 eV too high on germanium. Barriers for holes were 0.7 eV too high on average, and Al₂O₃'s and HfO₂'s on silicon 0.9 to 2.3 eV too high. Nine of the alloy channels weren't compared, SiGe among them. The channel's gap, which the barrier for electrons subtracts, is unchecked, as are the density, the permittivity and the bonds.", "properties": {}}, "caveats": ["The potential feels no long-range field, and it sets where the ions near the interface end up, and so the interface's dipole. Melting eight pairs again in r²SCAN moved their mean barriers by up to 0.7 eV, and the standard errors leave that out.", "A stack has a gap if r²SCAN gives it over 0.3 eV at its one k-point. The others are averaged in, and the mean is unsound if they are the majority.", "By our own rule, a cell is partly crystallised if its cations' strongest Bragg peak is over half a perfect crystal's. Glassy ones have 0.15 to 0.4 of it, and some lie between.", "The hybrid's gaps of these glasses can miss those of real films by about 2 eV either way. Silica's is 9.9 eV against a measured 8.9 (Afanas'ev and Stesmans, 2000)."], "this_stack": {"electron_barrier_ev": 0.376, "hole_barrier_ev": 4.006, "r2scan_gap_at_one_k_point_ev": 0.952}, "mean_of_all_stacks": {"electron_barrier_ev": 0.273, "hole_barrier_ev": 4.11, "percent_with_a_gap": 90.0}, "partly_crystallised": false, "strongest_bragg_peak_of_the_cations": 0.26, "mean_atom_of_the_channel_faces": {"bonds_to_insulator_anions": 2.125, "bonds_to_insulator_cations": 0.25, "bonds_along_the_face": 0.0, "share_with_under_four_bonds": 0.125}, "largest_force_left_ev_angstrom": 0.038, "quench_ps": 13.8, "structure_from_learned_potential": {"lattice_angstrom": [[11.347, 0.0, 0.0], [0.0, 11.347, 0.0], [0.0, 0.0, 32.62]], "sites_fractional": [["Al", 0.977, 0.9879, 0.4505], ["Ga", 0.2814, 0.2783, 0.4145], ["Al", 0.0381, 0.5051, 0.4401], ["Ga", 0.2151, 0.73, 0.4301], ["Al", 0.5446, 0.0016, 0.4388], ["Ga", 0.7398, 0.248, 0.4182], ["Al", 0.4755, 0.5106, 0.4517], ["Ga", 0.7754, 0.7567, 0.4342], ["As", 0.1247, 0.3844, 0.3841], ["As", 0.3946, 0.1111, 0.3908], ["As", 0.1094, 0.8864, 0.3953], ["As", 0.3787, 0.6287, 0.3942], ["As", 0.6022, 0.3831, 0.388], ["As", 0.8833, 0.1152, 0.3909], ["As", 0.6358, 0.8687, 0.3901], ["As", 0.883, 0.609, 0.395], ["Al", 0.9974, 0.2468, 0.3468], ["Ga", 0.2477, 0.9974, 0.35], ["Al", 0.9964, 0.7489, 0.3503], ["Ga", 0.2587, 0.5094, 0.3464], ["Al", 0.5016, 0.2482, 0.3456], ["Ga", 0.7548, 0.0007, 0.3471], ["Al", 0.5, 0.7495, 0.3488], ["Ga", 0.7459, 0.496, 0.3494], ["As", 0.1246, 0.125, 0.3044], ["As", 0.3754, 0.375, 0.3044], ["As", 0.1246, 0.625, 0.3044], ["As", 0.3754, 0.875, 0.3044], ["As", 0.6246, 0.125, 0.3044], ["As", 0.8754, 0.375, 0.3044], ["As", 0.6246, 0.625, 0.3044], ["As", 0.8754, 0.875, 0.3044], ["Al", 0.0, 0.0, 0.2609], ["Ga", 0.25, 0.25, 0.2609], ["Al", 0.0, 0.5, 0.2609], ["Ga", 0.25, 0.75, 0.2609], ["Al", 0.5, 0.0, 0.2609], ["Ga", 0.75, 0.25, 0.2609], ["Al", 0.5, 0.5, 0.2609], ["Ga", 0.75, 0.75, 0.2609], ["As", 0.1246, 0.375, 0.2174], ["As", 0.3754, 0.125, 0.2174], ["As", 0.1246, 0.875, 0.2174], ["As", 0.3754, 0.625, 0.2174], ["As", 0.6246, 0.375, 0.2174], ["As", 0.8754, 0.125, 0.2174], ["As", 0.6246, 0.875, 0.2174], ["As", 0.8754, 0.625, 0.2174], ["Al", 0.0, 0.25, 0.1739], ["Ga", 0.25, 0.0, 0.1739], ["Al", 0.0, 0.75, 0.1739], ["Ga", 0.25, 0.5, 0.1739], ["Al", 0.5, 0.25, 0.1739], ["Ga", 0.75, 0.0, 0.1739], ["Al", 0.5, 0.75, 0.1739], ["Ga", 0.75, 0.5, 0.1739], ["As", 0.1246, 0.125, 0.1304], ["As", 0.3754, 0.375, 0.1304], ["As", 0.1246, 0.625, 0.1304], ["As", 0.3754, 0.875, 0.1304], ["As", 0.6246, 0.125, 0.1304], ["As", 0.8754, 0.375, 0.1304], ["As", 0.6246, 0.625, 0.1304], ["As", 0.8754, 0.875, 0.1304], ["Al", 0.999, 0.0007, 0.0869], ["Ga", 0.2497, 0.2514, 0.085], ["Al", 0.9997, 0.4935, 0.0866], ["Ga", 0.2459, 0.7547, 0.0884], ["Al", 0.4968, 0.0079, 0.0874], ["Ga", 0.7492, 0.2507, 0.087], ["Al", 0.5013, 0.4976, 0.0881], ["Ga", 0.7526, 0.7484, 0.0854], ["As", 0.1136, 0.3631, 0.0386], ["As", 0.3835, 0.1403, 0.0394], ["As", 0.1095, 0.8671, 0.0437], ["As", 0.3844, 0.6332, 0.0473], ["As", 0.6208, 0.3725, 0.0447], ["As", 0.8758, 0.1273, 0.044], ["As", 0.6197, 0.8803, 0.0469], ["As", 0.875, 0.6128, 0.0434], ["Al", 0.9518, 0.2581, 0.9902], ["Ga", 0.2772, 0.9685, 0.0193], ["Al", 0.9918, 0.715, 0.9907], ["Ga", 0.2159, 0.5381, 0.0192], ["Al", 0.5407, 0.2464, 0.9906], ["Ga", 0.7232, 0.0268, 0.0043], ["Al", 0.4925, 0.7763, 0.997], ["Ga", 0.7618, 0.4742, 0.0006], ["O", 0.3461, 0.1826, 0.7289], ["O", 0.2959, 0.7785, 0.6343], ["O", 0.6776, 0.4782, 0.7731], ["Ti", 0.3565, 0.2829, 0.4963], ["O", 0.7647, 0.0378, 0.6192], ["Si", 0.0565, 0.6867, 0.5719], ["O", 0.236, 0.8826, 0.7848], ["Ti", 0.7691, 0.6191, 0.5474], ["O", 0.5242, 0.9468, 0.6009], ["O", 0.7307, 0.8152, 0.5584], ["Ti", 0.1621, 0.1595, 0.5832], ["O", 0.3798, 0.3822, 0.4502], ["Ti", 0.4425, 0.0909, 0.6141], ["O", 0.4619, 0.1672, 0.4996], ["O", 0.2061, 0.5527, 0.6551], ["O", 0.8539, 0.8916, 0.4576], ["O", 0.498, 0.7922, 0.8831], ["Si", 0.409, 0.6436, 0.7922], ["O", 0.2438, 0.1064, 0.7949], ["O", 0.6964, 0.097, 0.7929], ["O", 0.3936, 0.9635, 0.8383], ["O", 0.1468, 0.6596, 0.9854], ["O", 0.9112, 0.6819, 0.8484], ["O", 0.9233, 0.6838, 0.9401], ["Ti", 0.2711, 0.7328, 0.9522], ["Ti", 0.1265, 0.4634, 0.618], ["Si", 0.2228, 0.1869, 0.7544], ["Si", 0.2634, 0.9838, 0.8189], ["Ti", 0.9052, 0.5965, 0.6477], ["Si", 0.8007, 0.4051, 0.7695], ["O", 0.7265, 0.7209, 0.9014], ["O", 0.3786, 0.5037, 0.5925], ["Ti", 0.4702, 0.5588, 0.5464], ["Ti", 0.1973, 0.898, 0.5238], ["O", 0.6448, 0.7934, 0.7232], ["O", 0.2902, 0.9649, 0.7099], ["O", 0.6189, 0.5689, 0.5596], ["Ti", 0.2084, 0.468, 0.7836], ["Si", 0.5166, 0.9055, 0.8536], ["O", 0.9458, 0.036, 0.6759], ["O", 0.0397, 0.3944, 0.4775], ["O", 0.6228, 0.1267, 0.981], ["O", 0.1087, 0.7695, 0.8613], ["O", 0.8992, 0.4972, 0.7531], ["O", 0.1182, 0.6249, 0.4534], ["O", 0.6883, 0.5148, 0.9504], ["O", 0.9958, 0.9349, 0.9063], ["O", 0.968, 0.1651, 0.9482], ["O", 0.778, 0.973, 0.9475], ["O", 0.7671, 0.6053, 0.6769], ["Si", 0.8676, 0.753, 0.8077], ["Ti", 0.4398, 0.8002, 0.6095], ["O", 0.8028, 0.4827, 0.5212], ["Si", 0.2047, 0.8783, 0.7364], ["Ti", 0.5438, 0.8569, 0.7587], ["Si", 0.6054, 0.1621, 0.5049], ["O", 0.3593, 0.8596, 0.9892], ["O", 0.8034, 0.3454, 0.4567], ["O", 0.642, 0.1146, 0.4584], ["O", 0.4565, 0.0828, 0.6682], ["Si", 0.9879, 0.6072, 0.7427], ["O", 0.7248, 0.537, 0.8491], ["Ti", 0.5619, 0.6796, 0.9165], ["Ti", 0.4151, 0.7983, 0.5043], ["O", 0.024, 0.9164, 0.503], ["Si", 0.1191, 0.8888, 0.8878], ["O", 0.997, 0.6483, 0.6948], ["O", 0.153, 0.7834, 0.5586], ["O", 0.9158, 0.0847, 0.754], ["O", 0.7441, 0.6947, 0.7927], ["O", 0.1939, 0.3165, 0.7698], ["Ti", 0.896, 0.0551, 0.9183], ["Ti", 0.7688, 0.1363, 0.7458], ["O", 0.4338, 0.6221, 0.4918], ["O", 0.2027, 0.3184, 0.6117], ["O", 0.1178, 0.1458, 0.7232], ["O", 0.943, 0.7114, 0.5419], ["O", 0.0702, 0.9223, 0.7304], ["O", 0.2517, 0.6265, 0.9119], ["Ti", 0.6973, 0.9645, 0.5752], ["O", 0.1741, 0.9871, 0.8575], ["Ti", 0.989, 0.0633, 0.5387], ["Si", 0.3976, 0.0587, 0.7123], ["O", 0.5057, 0.8938, 0.4751], ["O", 0.8785, 0.825, 0.9943], ["Ti", 0.2039, 0.6417, 0.8596], ["O", 0.6303, 0.7639, 0.9672], ["Si", 0.6675, 0.5832, 0.8062], ["O", 0.8423, 0.992, 0.5404], ["O", 0.6653, 0.2859, 0.5159], ["O", 0.9595, 0.7215, 0.7712], ["Ti", 0.1737, 0.7047, 0.6627], ["Ti", 0.7391, 0.0064, 0.8361], ["Si", 0.8111, 0.9956, 0.6641], ["O", 0.829, 0.6062, 0.5983], ["O", 0.5508, 0.7362, 0.6412], ["O", 0.0385, 0.065, 0.5937], ["O", 0.7952, 0.8522, 0.6609], ["O", 0.3244, 0.6897, 0.8285], ["O", 0.0234, 0.2306, 0.5471], ["O", 0.2046, 0.8586, 0.9269], ["O", 0.225, 0.2224, 0.4659], ["O", 0.6833, 0.3483, 0.8892], ["O", 0.288, 0.0807, 0.6059], ["Ti", 0.0837, 0.2564, 0.495], ["Ti", 0.8602, 0.8363, 0.5147], ["O", 0.1668, 0.0601, 0.5331], ["O", 0.7659, 0.716, 0.4913], ["Ti", 0.6854, 0.7408, 0.6737], ["O", 0.3558, 0.524, 0.7733], ["O", 0.4279, 0.7488, 0.7591], ["O", 0.613, 0.9953, 0.8725], ["O", 0.1607, 0.5044, 0.8353], ["Si", 0.6039, 0.4261, 0.9226], ["O", 0.2667, 0.8135, 0.4788], ["O", 0.2487, 0.2751, 0.5404], ["O", 0.4296, 0.3969, 0.53], ["O", 0.1063, 0.5516, 0.5707], ["O", 0.2111, 0.7515, 0.7142], ["O", 0.4636, 0.2448, 0.5986], ["O", 0.8911, 0.4577, 0.8886], ["O", 0.9825, 0.4554, 0.64], ["O", 0.7824, 0.2952, 0.7393], ["O", 0.8752, 0.3807, 0.9809], ["O", 0.8431, 0.8893, 0.8182], ["Si", 0.7849, 0.4073, 0.8606], ["O", 0.9921, 0.1257, 0.4789], ["O", 0.1169, 0.556, 0.7526], ["O", 0.8337, 0.0952, 0.8694], ["O", 0.0353, 0.707, 0.622], ["O", 0.4455, 0.722, 0.56], ["O", 0.7282, 0.054, 0.6996], ["Si", 0.7202, 0.4016, 0.4916], ["Si", 0.0135, 0.0486, 0.7201], ["Ti", 0.8549, 0.6167, 0.8937], ["O", 0.5298, 0.5305, 0.8987], ["O", 0.8247, 0.3531, 0.8166], ["O", 0.4947, 0.0003, 0.7421], ["O", 0.5923, 0.873, 0.8117], ["O", 0.5226, 0.3396, 0.9492], ["O", 0.61, 0.4794, 0.4755], ["Ti", 0.3547, 0.3518, 0.5817], ["O", 0.5342, 0.6176, 0.8133], ["Ti", 0.7831, 0.8073, 0.9516], ["O", 0.3492, 0.9081, 0.5403], ["O", 0.6264, 0.0681, 0.5408], ["O", 0.434, 0.684, 0.9554]]}, "structure_after_r2scan": {"lattice_angstrom": [[11.347, 0.0, 0.0], [0.0, 11.347, 0.0], [0.0, 0.0, 32.62]], "sites_fractional": [["Al", 0.9779, 0.9839, 0.4468], ["Ga", 0.2769, 0.2872, 0.4189], ["Al", 0.0355, 0.5274, 0.4359], ["Ga", 0.2253, 0.737, 0.4277], ["Al", 0.5386, 0.0052, 0.4377], ["Ga", 0.7393, 0.2396, 0.4209], ["Al", 0.4813, 0.5089, 0.4534], ["Ga", 0.7714, 0.7582, 0.4337], ["As", 0.1225, 0.3872, 0.385], ["As", 0.3866, 0.1178, 0.3937], ["As", 0.1143, 0.8887, 0.3938], ["As", 0.3844, 0.6274, 0.395], ["As", 0.6071, 0.3801, 0.3901], ["As", 0.8812, 0.1132, 0.3898], ["As", 0.6331, 0.8715, 0.3902], ["As", 0.8777, 0.6159, 0.3929], ["Al", 0.9979, 0.2473, 0.3467], ["Ga", 0.2495, 0.0015, 0.3492], ["Al", 0.9981, 0.7517, 0.3494], ["Ga", 0.2606, 0.5102, 0.3465], ["Al", 0.5007, 0.2482, 0.3467], ["Ga", 0.7526, 0.9996, 0.346], ["Al", 0.5006, 0.7497, 0.3483], ["Ga", 0.7444, 0.4942, 0.3486], ["As", 0.1246, 0.125, 0.3044], ["As", 0.3754, 0.375, 0.3044], ["As", 0.1246, 0.625, 0.3044], ["As", 0.3754, 0.875, 0.3044], ["As", 0.6246, 0.125, 0.3044], ["As", 0.8754, 0.375, 0.3044], ["As", 0.6246, 0.625, 0.3044], ["As", 0.8754, 0.875, 0.3044], ["Al", 0.0, 0.0, 0.2609], ["Ga", 0.25, 0.25, 0.2609], ["Al", 0.0, 0.5, 0.2609], ["Ga", 0.25, 0.75, 0.2609], ["Al", 0.5, 0.0, 0.2609], ["Ga", 0.75, 0.25, 0.2609], ["Al", 0.5, 0.5, 0.2609], ["Ga", 0.75, 0.75, 0.2609], ["As", 0.1246, 0.375, 0.2174], ["As", 0.3754, 0.125, 0.2174], ["As", 0.1246, 0.875, 0.2174], ["As", 0.3754, 0.625, 0.2174], ["As", 0.6246, 0.375, 0.2174], ["As", 0.8754, 0.125, 0.2174], ["As", 0.6246, 0.875, 0.2174], ["As", 0.8754, 0.625, 0.2174], ["Al", 0.0, 0.25, 0.1739], ["Ga", 0.25, 0.0, 0.1739], ["Al", 0.0, 0.75, 0.1739], ["Ga", 0.25, 0.5, 0.1739], ["Al", 0.5, 0.25, 0.1739], ["Ga", 0.75, 0.0, 0.1739], ["Al", 0.5, 0.75, 0.1739], ["Ga", 0.75, 0.5, 0.1739], ["As", 0.1246, 0.125, 0.1304], ["As", 0.3754, 0.375, 0.1304], ["As", 0.1246, 0.625, 0.1304], ["As", 0.3754, 0.875, 0.1304], ["As", 0.6246, 0.125, 0.1304], ["As", 0.8754, 0.375, 0.1304], ["As", 0.6246, 0.625, 0.1304], ["As", 0.8754, 0.875, 0.1304], ["Al", 0.9993, 0.0003, 0.0868], ["Ga", 0.2485, 0.2516, 0.0854], ["Al", 0.9993, 0.4937, 0.0864], ["Ga", 0.246, 0.7543, 0.0884], ["Al", 0.4958, 0.0085, 0.0875], ["Ga", 0.7491, 0.2513, 0.0874], ["Al", 0.5009, 0.4982, 0.0882], ["Ga", 0.754, 0.7477, 0.086], ["As", 0.1123, 0.3621, 0.0381], ["As", 0.3826, 0.1416, 0.0393], ["As", 0.1106, 0.8663, 0.043], ["As", 0.385, 0.6349, 0.0472], ["As", 0.6211, 0.3737, 0.0451], ["As", 0.8759, 0.1279, 0.044], ["As", 0.6216, 0.8809, 0.0479], ["As", 0.8761, 0.6142, 0.043], ["Al", 0.9503, 0.2583, 0.9901], ["Ga", 0.2771, 0.9703, 0.018], ["Al", 0.9946, 0.7182, 0.991], ["Ga", 0.2184, 0.5353, 0.0188], ["Al", 0.5383, 0.2475, 0.9919], ["Ga", 0.721, 0.029, 0.0058], ["Al", 0.4976, 0.7793, 0.9977], ["Ga", 0.7618, 0.4759, 0.0011], ["O", 0.3291, 0.1828, 0.7374], ["O", 0.2845, 0.7766, 0.6359], ["O", 0.6691, 0.4737, 0.7734], ["Ti", 0.3489, 0.2887, 0.5002], ["O", 0.7643, 0.0553, 0.6172], ["Si", 0.0579, 0.6874, 0.5728], ["O", 0.2293, 0.8863, 0.784], ["Ti", 0.7738, 0.6177, 0.5452], ["O", 0.4895, 0.9538, 0.6074], ["O", 0.7395, 0.8258, 0.5566], ["Ti", 0.1641, 0.1699, 0.5852], ["O", 0.3785, 0.3873, 0.4531], ["Ti", 0.4265, 0.0971, 0.6224], ["O", 0.4549, 0.1712, 0.4983], ["O", 0.2016, 0.5499, 0.6572], ["O", 0.855, 0.8893, 0.457], ["O", 0.4911, 0.7962, 0.8861], ["Si", 0.3948, 0.6389, 0.7914], ["O", 0.2154, 0.1077, 0.801], ["O", 0.6832, 0.1044, 0.7928], ["O", 0.3757, 0.967, 0.842], ["O", 0.1481, 0.6571, 0.985], ["O", 0.8977, 0.6913, 0.842], ["O", 0.9272, 0.689, 0.9395], ["Ti", 0.2753, 0.734, 0.9555], ["Ti", 0.1176, 0.4656, 0.6199], ["Si", 0.2018, 0.1884, 0.76], ["Si", 0.2461, 0.9806, 0.8212], ["Ti", 0.8992, 0.6022, 0.6474], ["Si", 0.7957, 0.4067, 0.7705], ["O", 0.7288, 0.7238, 0.9015], ["O", 0.3906, 0.5099, 0.5962], ["Ti", 0.471, 0.5658, 0.5489], ["Ti", 0.1991, 0.8938, 0.5232], ["O", 0.6453, 0.8173, 0.7231], ["O", 0.2835, 0.9675, 0.7096], ["O", 0.6223, 0.5788, 0.5585], ["Ti", 0.19, 0.4709, 0.7873], ["Si", 0.5007, 0.909, 0.8559], ["O", 0.9389, 0.0433, 0.6754], ["O", 0.019, 0.4336, 0.4772], ["O", 0.6207, 0.128, 0.9824], ["O", 0.0958, 0.7428, 0.8706], ["O", 0.8886, 0.5021, 0.7527], ["O", 0.1211, 0.6405, 0.4507], ["O", 0.6808, 0.5212, 0.9526], ["O", 0.9798, 0.9226, 0.9079], ["O", 0.9674, 0.1628, 0.948], ["O", 0.7748, 0.9784, 0.9477], ["O", 0.7644, 0.6225, 0.678], ["Si", 0.8379, 0.7603, 0.8039], ["Ti", 0.4289, 0.8034, 0.6118], ["O", 0.8034, 0.4743, 0.5242], ["Si", 0.1989, 0.8792, 0.7356], ["Ti", 0.5351, 0.8557, 0.7602], ["Si", 0.597, 0.1613, 0.5047], ["O", 0.3636, 0.8621, 0.9882], ["O", 0.8114, 0.3243, 0.4627], ["O", 0.6382, 0.1163, 0.4584], ["O", 0.4515, 0.1009, 0.6763], ["Si", 0.9727, 0.6167, 0.7439], ["O", 0.7163, 0.5412, 0.8485], ["Ti", 0.5623, 0.6807, 0.9182], ["Ti", 0.4197, 0.8007, 0.5044], ["O", 0.0309, 0.9173, 0.4999], ["Si", 0.105, 0.8714, 0.8918], ["O", 0.9995, 0.6445, 0.6958], ["O", 0.1561, 0.7822, 0.5596], ["O", 0.9022, 0.071, 0.7543], ["O", 0.7124, 0.6986, 0.792], ["O", 0.1667, 0.32, 0.7725], ["Ti", 0.8921, 0.0554, 0.9184], ["Ti", 0.7607, 0.137, 0.746], ["O", 0.4422, 0.6233, 0.4931], ["O", 0.2, 0.3274, 0.6133], ["O", 0.1034, 0.145, 0.7268], ["O", 0.9463, 0.7135, 0.5423], ["O", 0.0639, 0.9193, 0.7274], ["O", 0.2696, 0.6271, 0.9139], ["Ti", 0.7232, 0.9795, 0.5698], ["O", 0.1533, 0.9632, 0.858], ["Ti", 0.0056, 0.0765, 0.5324], ["Si", 0.3859, 0.0644, 0.718], ["O", 0.5082, 0.897, 0.4749], ["O", 0.8807, 0.8286, 0.9938], ["Ti", 0.2095, 0.6319, 0.8637], ["O", 0.6335, 0.7706, 0.9669], ["Si", 0.6502, 0.5786, 0.8063], ["O", 0.8542, 0.0007, 0.5369], ["O", 0.6582, 0.2826, 0.5184], ["O", 0.9203, 0.7366, 0.7642], ["Ti", 0.1667, 0.7012, 0.6649], ["Ti", 0.7242, 0.0168, 0.8372], ["Si", 0.8037, 0.0094, 0.6623], ["O", 0.8285, 0.611, 0.5981], ["O", 0.5432, 0.7427, 0.6437], ["O", 0.0224, 0.1035, 0.5902], ["O", 0.7863, 0.8664, 0.6576], ["O", 0.3121, 0.6933, 0.8271], ["O", 0.0379, 0.2475, 0.536], ["O", 0.1939, 0.8549, 0.9309], ["O", 0.2035, 0.2529, 0.4716], ["O", 0.6842, 0.3545, 0.8911], ["O", 0.2696, 0.0876, 0.6162], ["Ti", 0.041, 0.2823, 0.483], ["Ti", 0.8678, 0.8378, 0.5134], ["O", 0.1687, 0.0537, 0.5376], ["O", 0.7732, 0.7127, 0.4917], ["Ti", 0.6795, 0.756, 0.6741], ["O", 0.3341, 0.5232, 0.7717], ["O", 0.4271, 0.7392, 0.7577], ["O", 0.5968, 0.0038, 0.8725], ["O", 0.1732, 0.4892, 0.842], ["Si", 0.6015, 0.4299, 0.9245], ["O", 0.2728, 0.8132, 0.4784], ["O", 0.2732, 0.2566, 0.549], ["O", 0.4249, 0.4034, 0.5325], ["O", 0.1059, 0.552, 0.572], ["O", 0.2091, 0.7496, 0.716], ["O", 0.4644, 0.247, 0.6048], ["O", 0.8888, 0.4712, 0.8878], ["O", 0.972, 0.4582, 0.6412], ["O", 0.7862, 0.2946, 0.7408], ["O", 0.8668, 0.3758, 0.9796], ["O", 0.8152, 0.8953, 0.8166], ["Si", 0.781, 0.4163, 0.8615], ["O", 0.9869, 0.122, 0.4742], ["O", 0.0942, 0.5804, 0.7663], ["O", 0.8266, 0.0974, 0.8697], ["O", 0.0323, 0.7079, 0.6229], ["O", 0.4433, 0.7279, 0.5614], ["O", 0.7194, 0.066, 0.6976], ["Si", 0.7224, 0.3929, 0.4939], ["Si", 0.003, 0.0456, 0.7202], ["Ti", 0.861, 0.6313, 0.8913], ["O", 0.5275, 0.5328, 0.8997], ["O", 0.8221, 0.3592, 0.8179], ["O", 0.4781, 0.0006, 0.7484], ["O", 0.5707, 0.8712, 0.8138], ["O", 0.5208, 0.341, 0.9503], ["O", 0.6187, 0.4742, 0.4754], ["Ti", 0.362, 0.3556, 0.5862], ["O", 0.514, 0.5984, 0.814], ["Ti", 0.7866, 0.8124, 0.9513], ["O", 0.3494, 0.9106, 0.5394], ["O", 0.6193, 0.0622, 0.5393], ["O", 0.4405, 0.683, 0.958]]}, "definitions": "The barrier for holes is the channel's valence edge less the insulator's, and that for electrons is the insulator's conduction edge less the channel's. By our own rule, the glass's valence edge passes over one filled level for every 20 anions, which in oxides usually puts it 0.2 to 0.7 eV under the highest, and with nitrogen can put it further. Its conduction edge passes over up to as many empty levels that are spread over fewer than ten atoms.", "run_times": ["r²SCAN and HSE06 on the channel's crystal in our DFT code (8 atoms): 41 s on 16 vCPUs (AMD EPYC).", "melt, quench and vibrations of the glass with PET-MAD, 6 runs (105 atoms): 3,016 to 3,149 s each on 4 vCPUs (AMD EPYC).", "r²SCAN relaxation of the glass in our DFT code, 6 runs (105 atoms): 225 to 812 s each on 16 vCPUs (AMD EPYC, Intel Xeon).", "levels of the glass in our DFT code, once with HSE06 and twice with dielectric-dependent PBE0, 6 runs (105 atoms): 251 to 456 s each on 16 vCPUs (AMD EPYC, Intel Xeon).", "melt and quench of the insulator on the channel with PET-MAD, 10 runs (235 atoms): 505 to 1,388 s each on 16 vCPUs (AMD EPYC, Intel Xeon).", "r²SCAN relaxation of the stack in our DFT code, 10 runs (235 atoms): 285 to 1,510 s each on 16 vCPUs (AMD EPYC, Intel Xeon)."]}